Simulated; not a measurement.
{"reaction": "[Ag(C₃H₂O₄)(H₂O)]⁻ ⇌ [Ag(C₃H₂O₄)(OH)]²⁻ + H⁺", "what": "Loss of a proton from Ag(I) with 1 × malonate, at a net charge of −1", "ligand": {"name": "malonate", "as_a_neutral_molecule": "C₃H₄O₄", "SMILES_without_its_movable_protons,_and_with_its_donors_numbered": "[O-:1]C(=[O:2])CC([O-:3])=[O:4]"}, "about": "An equilibrium in water at 25 °C and infinite dilution, of the sort that decides what wet etches, cleans and polishes dissolve and keep in solution. A complex here has one central atom, and is given in its lowest form found, with whatever number of bound waters that has. Ions and ligands are crossed to fill series, so many of these species would really precipitate, polymerise or react further, or form too slowly to be seen, and none of that is considered.", "series": ["Loss of a proton from M(I) with 1 × malonate, at a net charge of −1", "Loss of a proton from Ag(I) with 1 × L, at a net charge of −1", "Loss of a proton from Ag(I) with n × malonate, at a net charge of +1 − 2n", "Loss of a proton from Ag(I) with 1 × malonate, at a net charge of q"], "method": {"solvent": "There are two models of the water, both inside a continuum. The fuller one gives each solute 12 explicit outer waters, beyond any that are bound to its centre. The other has no outer waters. The continuum has no hydrogen bonds, and hydrates small or highly charged ions too weakly, so without outer waters a reaction that neutralises charge is often too favourable by many powers of ten.", "structures": "The learned potential OrbMol-v2, with a cheap continuum and corrections from DFT, searched the number of bound waters, the donors, the protons' places, the shape and the conformation. The lowest forms were then relaxed in B3LYP-D4 by PySCF, in C-PCM water with SMD's radii, with def2-SVP on H to F, def2-TZVP on heavier atoms (less the main groups' f functions), and diffuse functions on N, chalcogens and halogens. They were ranked by their free energy in ωB97M-V, the main method, less 8 kJ/mol for each bound water, which is our estimate of its gain from outer waters. The lowest was given outer waters, as were any close second and any likely form with one or two more bound waters, which may last only among outer ones. The lowest of those was then taken, by that method and the potential's vibrations, or by DFT's own where those were in doubt. It's used in every method. The model with no outer waters uses the form from which that cluster was begun, which needn't be its own lowest. Except under its clusters, a species is described below as it is with no outer waters.", "outer_waters": "The learned potential searched about 250 arrangements of the outer waters on that form, and B3LYP-D4 relaxed the whole of the likeliest cluster in which the solute keeps its protons and ligands. Its vibrations are from one-sided differences of DFT's forces, less the potential's estimate of their anharmonic error. A solute X has the chemical potential of X(H₂O)₁₂, less that of (H₂O)₁₂ at a twelfth of the liquid's concentration. One minimum so stands for the liquid's many arrangements. Bound waters may come off as it relaxes, which leaves more than 12 outer ones, and those further ones are subtracted at water's own chemical potential. The solute's conformation isn't searched again among the waters, so it may keep an inner hydrogen bond that they would really open. A free ligand, or an ion with only water's ligands, usually has the mean of two or three independent searches. Any CCSD(T) value with outer waters is ωB97M-V's, plus what CCSD(T) changes in the reaction without them, in which each proton is for this counted as H₃O⁺ less H₂O. There is none if a species has another form among the waters.", "free_energies": "All methods share the terms for nuclear motion: a rigid rotor with B3LYP-D4's unscaled harmonic vibrations, from differences of its forces, with Grimme's free-rotor entropy for modes under about 100 cm⁻¹. Small imaginary wavenumbers, which waters' nearly free turns often give, count as real. The terms include the spin's multiplicity and the symmetry number, which for a complex and its clusters is that of its donors on the nearest ideal polyhedron, halved if it's chiral and its ligand isn't. A linear complex has the whole molecule's, if that is larger. Other forms, conformers and orbital degeneracy aren't counted. Solutes are at 1 mol/L, and water is the pure liquid.", "energies": "Final energies are single points by PySCF, in the def2-TZVPD basis with density fitting, in SMD's continuum of water at 25 °C, with SMD18's radii for Br and I and at least 2 Å for each metal. Elements past Kr have def2's scalar-relativistic core potentials, and there is no other relativity, no spin–orbit coupling and no counterpoise correction. The second continuum is C-PCM, with 1.2 times the van der Waals radii (1.32 Å for H, and at least 2.4 Å for metals) and no surface tensions. The values in a vacuum are on the same structures. There most ions with two or more negative charges don't bind their last electrons, which only the basis holds in. CCSD(T) is a composite estimate of its basis limit in a vacuum, with ωB97M-V's solvation energy added: Hartree–Fock in quadruple zeta, MP2's correlation extrapolated from triple and quadruple zeta (both by PySCF), and Psi4's DLPNO-CCSD(T) less its local MP2 in triple zeta, with its normal cut-offs, but for a tight one on pairs and looser ones on triples. The bases are jun-cc-pV(n+d)Z for H, B to F and Al to Cl, cc-pwCVnZ for the d block, and aug-cc-pwCVnZ less its highest diffuse shell for the heavier p block, with core potentials from Cu on. The d block's outer cores and the heavier p block's d shells are correlated, and other cores are frozen. On 14 small reactions of ours, the local approximation was 0.014 eV (0.6% of their mean size) from canonical CCSD(T) on average, and at most 0.04 eV (3%), and bound every complex a little too weakly.", "water": "With outer waters, a water molecule's chemical potential is the step from (H₂O)₁₂ to (H₂O)₁₃, by the means of about 16 searches of each. Without them, it's that of one molecule in the continuum, at 55.34 mol/L.", "protons": "With outer waters, the proton's chemical potential is calculated, as the step from (H₂O)₁₂ to H⁺(H₂O)₁₂. Without them it isn't calculated: its hydration free energy is −1112.5 kJ/mol, which Tissandier and colleagues derived from measurements (as given by Kelly, Cramer and Truhlar, J. Phys. Chem. B 111, 408).", "properties": "Charges, spins and Wiberg's bond orders are of ωB97M-V's orbitals in SMD, in intrinsic atomic orbitals that are built on the free atoms' Hartree–Fock orbitals. The frontier levels are that calculation's too, where the lowest empty one is often a diffuse state, and the dipole is about the centre of mass.", "tests": "Of 464 species that were searched again with twice the starts, 13 came out over 14 kJ/mol lower with outer waters, which is 2.5 powers of ten in a constant, and 13 as much higher. The largest fall was 25 kJ/mol. Of 925 searches of outer waters on ions that had several, 1 ended over 25 kJ/mol above their middle one, or the lower of two. Such a stray is left out, but wouldn't be noticed in a complex with a ligand, which nearly always has only one. In 189 reactions with no outer waters, ωB97M-V/def2-QZVPPD was 2.9 kJ/mol from the main method on average (4.2% of their free energies' mean size). In 189 reactions with no outer waters, ωB97M-V by Psi4 was 0.9 kJ/mol from the main method on average (1.3% of their free energies' mean size).", "runs": "The runs below include those on rival forms, whose warnings needn't apply to the forms that are used."}, "results": [{"model": "with 12 outer waters", "equation": "[Ag(C₃H₂O₄)(H₂O)]⁻ ⇌ [Ag(C₃H₂O₄)(OH)]²⁻ + H⁺", "known_error": "Against 183 pKa values of complexes and oxoacids that were measured, or follow from measured constants, ωB97M-V's values with 12 outer waters were 1.6 powers of ten off on average (26% of their mean size), with a mean error of −0.3. The other methods' average misses were: PBE0-D3(BJ) 2.2, r²SCAN-D4 2.6, CCSD(T) 2.1 (on 81). Between like-charged cases that differ only in the ion or the ligand, the 1548 changes were off by 55% of their measured mean size, and 90% of the 1221 of a power of ten or more had the right sign. Within one oxidation state, the 563 changes were off by 80% of their measured mean size, and 85% of the 362 of a power of ten or more had the right sign. The check of ωB97M-V, whose marks were 2 powers of ten, 50% and 85%, was missed. For the 29 with this case's charges, the mean error was +0.0, with a standard deviation of 1.6. For the 2 with this ion, the mean error was −0.2. Too few have this ligand to give an error for those.", "scatter": "Independent searches of one solute's outer waters scatter by about 6 kJ/mol, which here is a standard deviation of about 1.4 in the value.", "pKa": {"ωB97M-V": 11.3, "PBE0-D3(BJ)": 11.2, "r²SCAN-D4": 9.2}, "agreement": "The 3 methods agree in sign, and span 2.1, or 19% of ωB97M-V's value. They share the structures and the model of the water, whose errors aren't in that spread."}, {"model": "with no outer waters", "equation": "[Ag(C₃H₂O₄)(H₂O)₂]⁻ ⇌ [Ag(C₃H₂O₄)(OH)]²⁻ + H₂O + H⁺", "known_error": "Against 184 pKa values of complexes and oxoacids that were measured, or follow from measured constants, ωB97M-V's values with no outer waters were 3.7 powers of ten off on average (61% of their mean size), with a mean error of −1.6. The other methods' average misses were: PBE0-D3(BJ) 3.7, r²SCAN-D4 3.6, LC-ωPBE-D3(BJ) 3.8, CCSD(T) 4.3 (on 98). Between like-charged cases that differ only in the ion or the ligand, the 1583 changes were off by 91% of their measured mean size, and 87% of the 1256 of a power of ten or more had the right sign. Within one oxidation state, the 564 changes were off by 118% of their measured mean size, and 85% of the 363 of a power of ten or more had the right sign. The check of ωB97M-V, whose marks were 2 powers of ten, 50% and 85%, was missed. For the 29 with this case's charges, the mean error was +2.8, with a standard deviation of 2.9. For the 2 with this ion, the mean error was −2.1. Too few have this ligand to give an error for those.", "pKa": {"ωB97M-V": 11.3, "PBE0-D3(BJ)": 12.5, "r²SCAN-D4": 11.0, "LC-ωPBE-D3(BJ)": 13.0, "CCSD(T)": 11.3}, "agreement": "The 5 methods agree in sign, and span 2.0, or 18% of ωB97M-V's value. They share the structures and the model of the water, whose errors aren't in that spread.", "in_another_continuum": {"ωB97M-V in C-PCM": 13.8}}], "free_energy's_parts_kJ_per_mol": {"ωB97M-V energy in a vacuum": 1729.3, "ωB97M-V SMD solvation": -476.6, "the protons' cited hydration": -1112.5, "B3LYP-D4 nuclear motion, with spin and symmetry": -75.8, "total with no outer waters": 64.3, "ωB97M-V change to the model with outer waters": 0.1, "total with 12 outer waters": 64.4}, "species": [{"species": "[Ag(C₃H₂O₄)(H₂O)₂]⁻", "spin": "singlet", "coordination_number": 4, "shape": "irregular, and nearest to seesaw", "opposite_each_other": ["H₂O and carboxyl O of C₃H₂O₄"], "bonds_to_the_centre": [{"donor": "carboxyl O of C₃H₂O₄", "B3LYP-D4_lengths_Å": [2.213, 2.615], "ωB97M-V_bond_orders": [0.18, 0.05]}, {"donor": "H₂O", "B3LYP-D4_lengths_Å": [2.267, 2.777], "ωB97M-V_bond_orders": [0.15, 0.04]}], "ωB97M-V_charges_e": {"Ag": 0.75, "C₃H₂O₄": -1.79, "H₂O, on average": 0.02}, "most_positive_proton": {"on": "O", "ωB97M-V_charge_e": 0.432, "B3LYP-D4_bond_length_Å": 0.971}, "ωB97M-V_levels_eV": {"highest filled": -9.254, "lowest empty": 0.484}, "ωB97M-V_dipole_D": 17.24, "ωB97M-V_SMD_solvation_energy_kJ_per_mol": -359.9, "CCSD_T1_diagnostic": 0.0157, "B3LYP-D4_zero_point_energy_kJ_per_mol": 263.9, "symmetry_number": 0.5, "searched": {"relaxations by the learned potential": 440, "constitutions ranked by DFT": 32, "forms that DFT began to relax": 15}, "other_forms": [{"form": "[Ag(C₃H₂O₄)(H₂O)₂]⁻", "spin": "singlet", "shape": "T-shaped", "donors": {"carboxyl O of C₃H₂O₄": 1, "H₂O": 2}, "free_energy_above_it_with_no_outer_waters_kJ_per_mol": {"ωB97M-V": 1.5, "PBE0-D3(BJ)": 0.0, "r²SCAN-D4": 0.3, "LC-ωPBE-D3(BJ)": 1.6}}, {"form": "[Ag(C₃H₂O₄)(H₂O)]⁻", "spin": "singlet", "shape": "trigonal planar", "donors": {"carboxyl O of C₃H₂O₄": 2, "H₂O": 1}, "free_energy_above_it_with_no_outer_waters_kJ_per_mol": {"ωB97M-V": -4.0, "PBE0-D3(BJ)": -4.7, "r²SCAN-D4": 0.3, "LC-ωPBE-D3(BJ)": -7.7}}], "B3LYP-D4_harmonic_wavenumbers_cm⁻¹": "48i 24 30 38 50 56 85 94 111 140 192 236 245 292 381 414 433 446 527 575 640 688 766 822 938 964 967 1164 1272 1359 1410 1448 1542 1577 1582 1588 3067 3136 3377 3753 3822 3826", "B3LYP-D4_atoms_Å": "Ag 0.000 0.000 0.000; O 1.032 0.284 1.937; C 0.589 0.707 3.058; O 1.300 0.787 4.084; C -0.869 1.190 3.153; C -1.824 0.388 2.272; O -2.172 0.880 1.160; O -2.172 -0.759 2.682; H -1.184 1.133 4.203; H -0.871 2.247 2.843; O -1.396 -2.334 0.562; O -0.316 -0.148 -2.240; H -2.060 -2.274 -0.141; H -1.191 -0.519 -2.441; H -1.794 -1.845 1.323; H 0.314 -0.762 -2.652", "forms_compared_with_outer_waters": {"about": "Each is from its own search, and as DFT left it. Their free energies are by ωB97M-V and the learned potential's vibrations, and are unsure by about 10 kJ/mol. ", "forms": [{"form": "[Ag(C₃H₂O₄)(H₂O)]⁻", "spin": "singlet", "shape": "T-shaped", "donors": {"carboxyl O of C₃H₂O₄": 2, "H₂O": 1}, "free_energy_kJ_per_mol": 0}, {"form": "[Ag(C₃H₂O₄)(H₂O)₂]⁻", "spin": "singlet", "shape": "T-shaped", "donors": {"carboxyl O of C₃H₂O₄": 1, "H₂O": 2}, "free_energy_kJ_per_mol": 4}]}, "its_clusters_with_outer_waters": [{"its_form_in_this_cluster": {"form": "[Ag(C₃H₂O₄)(H₂O)]⁻", "spin": "singlet", "shape": "T-shaped", "donors": {"carboxyl O of C₃H₂O₄": 2, "H₂O": 1}}, "hydrogen_bonds_given_to_the_outer_waters": 2, "hydrogen_bonds_taken_from_them": 8, "ωB97M-V_charge_on_them_e": -0.36, "B3LYP-D4_bonds_to_the_centre_Å": {"carboxyl O of C₃H₂O₄": [2.184, 2.738], "H₂O": [2.193]}, "ωB97M-V_chemical_potential_less_that_with_no_outer_waters_kJ_per_mol": -23.5}], "the_first_cluster's_B3LYP-D4_atoms_Å": "Ag 0.000 0.000 0.000; O 0.635 0.615 1.997; C 0.051 1.002 3.057; O 0.664 1.563 4.000; C -1.448 0.770 3.254; C -2.168 0.185 2.050; O -2.341 0.952 1.053; O -2.526 -1.023 2.081; H -1.560 0.116 4.130; H -1.892 1.745 3.507; O -2.433 -2.645 -0.137; O 0.115 -0.707 -2.073; H -2.492 -2.149 -0.982; H -0.808 -0.941 -2.363; H -2.532 -1.978 0.585; H 0.642 -1.555 -2.069; O 3.184 1.387 1.369; H 3.372 1.988 2.123; H 2.286 1.048 1.600; O 3.099 2.805 3.787; H 2.216 2.364 3.867; H 2.900 3.750 3.712; O -1.341 3.071 -2.013; H -0.498 2.652 -2.314; H -1.208 3.254 -1.054; O 2.875 2.674 -1.008; H 3.000 2.211 -0.138; H 3.757 2.692 -1.410; O 0.990 1.842 -2.850; H 0.764 0.904 -2.673; H 1.670 2.077 -2.175; O -1.127 3.357 0.752; H -1.597 2.508 0.954; H -1.697 4.054 1.107; O -0.445 -2.719 2.966; H -1.199 -2.131 2.750; H -0.195 -3.098 2.098; O -0.027 -3.737 0.312; H -0.929 -3.366 0.093; H -0.150 -4.697 0.362; O -3.247 1.134 -1.525; H -3.025 0.960 -0.581; H -2.587 1.821 -1.791; O -2.468 -1.191 -2.524; H -2.832 -0.300 -2.242; H -2.894 -1.420 -3.362; O 1.516 -2.959 -1.796; H 0.990 -3.328 -1.039; H 1.418 -3.603 -2.513; O -0.604 2.364 6.295; H 0.115 2.637 6.883; H -0.151 2.069 5.467"}, {"species": "[Ag(C₃H₂O₄)(OH)]²⁻", "spin": "singlet", "coordination_number": 2, "shape": "linear", "opposite_each_other": ["OH and carboxyl O of C₃H₂O₄"], "bonds_to_the_centre": [{"donor": "carboxyl O of C₃H₂O₄", "B3LYP-D4_lengths_Å": [2.123], "ωB97M-V_bond_orders": [0.23]}, {"donor": "OH", "B3LYP-D4_lengths_Å": [2.081], "ωB97M-V_bond_orders": [0.31]}], "ωB97M-V_charges_e": {"Ag": 0.64, "C₃H₂O₄": -1.83, "OH": -0.81}, "most_positive_proton": {"on": "O", "ωB97M-V_charge_e": 0.365, "B3LYP-D4_bond_length_Å": 0.969}, "ωB97M-V_levels_eV": {"highest filled": -9.035, "lowest empty": 0.819}, "ωB97M-V_dipole_D": 13.83, "ωB97M-V_SMD_solvation_energy_kJ_per_mol": -805.8, "CCSD_T1_diagnostic": 0.018, "B3LYP-D4_zero_point_energy_kJ_per_mol": 168.9, "symmetry_number": 1, "searched": {"relaxations by the learned potential": 220, "constitutions ranked by DFT": 12, "forms that DFT began to relax": 9}, "B3LYP-D4_harmonic_wavenumbers_cm⁻¹": "25 28 37 58 68 117 122 182 234 412 426 494 594 603 678 703 810 918 967 977 1174 1264 1357 1412 1436 1568 1584 3068 3126 3799", "B3LYP-D4_atoms_Å": "Ag 0.000 0.000 0.000; O -4.483 1.653 -0.419; C -4.443 1.977 -1.636; O -5.448 2.228 -2.357; C -3.067 2.086 -2.331; C -1.900 1.777 -1.409; O -1.347 2.698 -0.772; O -1.562 0.540 -1.333; H -3.072 1.394 -3.186; H -2.972 3.109 -2.724; O 1.507 -0.577 1.314; H 1.841 -1.433 1.007", "its_clusters_with_outer_waters": [{"hydrogen_bonds_given_to_the_outer_waters": 0, "hydrogen_bonds_taken_from_them": 10, "ωB97M-V_charge_on_them_e": -0.67, "B3LYP-D4_bonds_to_the_centre_Å": {"carboxyl O of C₃H₂O₄": [2.138], "OH": [2.121]}, "ωB97M-V_chemical_potential_less_that_with_no_outer_waters_kJ_per_mol": -39.4}], "the_first_cluster's_B3LYP-D4_atoms_Å": "Ag 0.000 0.000 0.000; O -3.062 3.195 -0.296; C -4.124 2.573 -0.569; O -5.156 3.112 -1.061; C -4.208 1.064 -0.300; C -2.902 0.486 0.202; O -2.724 0.263 1.412; O -2.002 0.273 -0.699; H -4.498 0.576 -1.242; H -5.009 0.893 0.433; O 1.997 -0.201 0.684; O 2.903 1.128 -1.477; O -0.542 2.995 0.848; H 2.350 -1.082 0.489; H 2.637 0.624 -0.655; H 3.848 1.311 -1.372; H 0.139 3.109 0.147; H -1.416 2.949 0.405; O -2.028 4.292 -2.624; H -1.142 4.722 -2.541; H -2.306 4.044 -1.714; O -4.693 5.240 -2.789; H -3.730 5.102 -2.900; H -4.927 4.537 -2.139; O 0.504 5.357 -2.510; H 0.558 6.181 -2.003; H 0.951 4.677 -1.943; O 3.293 4.206 1.079; H 4.213 4.267 0.781; H 3.221 3.320 1.524; O -7.370 1.663 -1.693; H -6.561 2.187 -1.461; H -7.986 2.312 -2.062; O -1.758 1.549 -3.196; H -1.893 1.161 -2.306; H -1.823 2.519 -3.056; O 0.157 1.961 3.260; H -0.096 2.245 2.346; H 0.278 0.986 3.219; O 0.869 -0.753 3.135; H 1.356 -0.605 2.281; H 1.561 -0.852 3.805; O 1.557 3.450 -0.901; H 2.186 3.818 -0.233; H 2.003 2.622 -1.208; O 2.889 1.818 2.286; H 2.665 1.070 1.674; H 2.044 1.985 2.753; O -2.680 1.903 3.679; H -2.842 1.358 2.881; H -1.703 1.989 3.687; O -2.443 -1.811 -2.517; H -2.406 -1.387 -3.387; H -2.317 -1.071 -1.885"}], "run_times": ["a search by a learned potential (OrbMol-v2, with a cheap continuum), with single points and forces by B3LYP-D4 in C-PCM water in PySCF, 3 runs (16 to 19 atoms): 181 to 310 s each on 16 vCPUs (AMD EPYC, Intel Xeon).", "relaxation of the likeliest forms by B3LYP-D4 in C-PCM water, in PySCF, 3 runs (16 to 19 atoms): 627 to 983 s each on 8 vCPUs (AMD EPYC).", "a search by a learned potential (OrbMol-v2, with a cheap continuum), with single points by B3LYP-D4 in C-PCM water in PySCF (3 atoms): 18 s on 8 vCPUs (AMD EPYC).", "relaxation of the likeliest forms by B3LYP-D4 in C-PCM water, in PySCF (3 atoms): 17 s on 4 vCPUs (AMD EPYC).", "vibrations by B3LYP-D4 in C-PCM water, in PySCF (3 atoms): 5 s on 4 vCPUs (AMD EPYC).", "def2-TZVPD single points in PySCF, in four functionals in SMD water, and in ωB97M-V also in C-PCM and a vacuum, 10 runs (3 to 16 atoms): 11 to 519 s each on 4 vCPUs (AMD EPYC, Intel Xeon).", "vibrations by B3LYP-D4 in C-PCM water, in PySCF, 4 runs (12 to 16 atoms): 115 to 276 s each on 16 vCPUs (AMD EPYC, Intel Xeon).", "a search of outer waters by a learned potential (OrbMol-v2, with a cheap continuum), 4 runs (48 to 54 atoms): 782 to 1,107 s each on 32 vCPUs (AMD EPYC).", "relaxation with outer waters by B3LYP-D4 in C-PCM water, in PySCF, 4 runs (48 to 54 atoms): 1,288 to 2,171 s each on 16 vCPUs (AMD EPYC, Intel Xeon).", "def2-TZVPD single points in PySCF, in three functionals in SMD water, 3 runs (52 to 54 atoms): 535 to 766 s each on 32 vCPUs (AMD EPYC, Intel Xeon).", "vibrations with outer waters by B3LYP-D4 in C-PCM water, in PySCF, 4 runs (52 to 54 atoms): 1,579 to 2,605 s each on 32 vCPUs (AMD EPYC).", "a search for forms with more bound waters by a learned potential (OrbMol-v2, with a cheap continuum), with single points by B3LYP-D4 in C-PCM water in PySCF (18 atoms): 71 s on 8 vCPUs (Intel Xeon).", "def2-TZVPD single points in PySCF, in three functionals in SMD water (48 atoms): 912 s on 16 vCPUs (AMD EPYC)."]}